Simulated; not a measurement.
{"formula": "Sr3Au2Zn3", "space_group": "Cmcm", "property": "relaxed structure and formation energy", "method": {"name": "r²SCAN", "program": "dft", "known_error": "On alloys and other crystals with few anions or none in our tests, it missed measured formation enthalpies by 0.05 eV per atom and volumes by 1.5% on average. Its competing phases and elements may have used any of our builds. Put on one zero, their energies agreed within 0.13 meV per atom in nine of ten, but about one magnetic run in fifty ended in another state."}, "notes": ["A learned potential took the relaxation's first steps, and DFT finished it. No distortion of lower symmetry was looked for, except any that an order of spins or orbitals brings, so the crystal may be unstable against one.", "The values with spin–orbit coupling rest on a further run, with no atom moved. All the others leave it out.", "The hull is built from a list of measured and predicted phases of these elements, in the same method. Most of those were relaxed by a learned potential and then loosely by DFT, which in a few left the potential's cell as it was.", "In our tests the cohesive energies of 22 transition metals missed by 0.4 eV per atom on average, and a compound carries its elements' errors in proportion.", "The states at the Fermi level are averaged over about 0.1 eV.", "A label such as Sr1 counts that element's sites, in the structure's order.", "The formation energy is relative to fcc Sr (ferromagnetic in r²SCAN, unlike the real metal; the moments lower that metal by about 8 meV per Sr atom), fcc Au and hcp Zn.", "Our list of phases has no other structure of this formula, so none was compared."], "structure": {"cell": {"a": 4.462, "b": 11.554, "c": 16.575}, "sites": [["Sr", "4c", 0, 0.081, 0.25], ["Sr", "8f", 0, 0.3644, 0.0914], ["Au", "8f", 0, 0.3405, 0.6165], ["Zn", "4c", 0, 0.789, 0.25], ["Zn", "8f", 0, 0.0797, 0.0532]], "relaxed_in": "r²SCAN", "before_relaxation": {"source": "a calculated one from the Alexandria database", "space_group": "Cmcm", "cell": {"a": 4.569, "b": 11.537, "c": 16.568}, "sites": [["Sr", "4c", 0, 0.0886, 0.25], ["Sr", "8f", 0, 0.3701, 0.0929], ["Au", "8f", 0, 0.3359, 0.615], ["Zn", "4c", 0, 0.7973, 0.25], ["Zn", "8f", 0, 0.0842, 0.0516]]}}, "values": {"formation_energy_eV_per_atom": -0.515, "energy_above_hull_meV_per_atom": 22, "cohesive_energy_eV_per_atom": 2.6, "band_gap_eV": 0.0, "states_at_fermi_level_per_eV_per_atom": 0.62, "unenhanced_sommerfeld_coefficient_mJ_per_K2_per_mol_of_atoms": 1.47, "density_g_per_cm3": 6.63, "volume_Å3_per_atom": 26.7, "magnetic_order": "none", "formation_energy_with_spin_orbit_eV_per_atom": -0.524, "band_gap_with_spin_orbit_eV": 0.0, "states_at_fermi_level_with_spin_orbit_per_eV_per_atom": 0.6, "dimensions_of_bonding": 3, "is_polar": false, "nearest_neighbours_Å": {"Zn–Zn": 2.55, "Au–Zn": 2.63, "Sr–Zn": 3.26, "Sr–Au": 3.27}, "neighbours": {"Sr1": "5 Zn (2 at 3.26, 2 at 3.28 and 1 at 3.37 Å) and 4 Au at 3.27 Å", "Sr2": "4 Au (2 at 3.28, 1 at 3.43 and 1 at 3.46 Å) and 7 Zn at 3.34 to 3.56 Å", "Au": "3 Zn (2 at 2.63 and 1 at 2.67 Å) and 6 Sr at 3.27 to 3.46 Å", "Zn1": "2 Au at 2.67 Å (112° apart) and 7 Sr (2 at 3.28, 1 at 3.37 and 4 at 3.56 Å)", "Zn2": "1 Zn at 2.55 Å, 2 Au at 2.63 Å and 6 Sr at 3.26 to 3.40 Å"}, "lowest_mixture_of_other_formulas": [{"formula": "SrAu", "space_group": "P2_1/m", "share_of_atoms": 0.5, "formation_energy_eV_per_atom": -0.822, "structure_is_from": "the Materials Project"}, {"formula": "SrZn5", "space_group": "Pnma", "share_of_atoms": 0.25, "formation_energy_eV_per_atom": -0.26, "structure_is_from": "the Materials Project"}, {"formula": "SrZn2", "space_group": "Imma", "share_of_atoms": 0.25, "formation_energy_eV_per_atom": -0.246, "structure_is_from": "the Materials Project"}], "energy_above_that_mixture_meV_per_atom": 22}, "notes_on_the_results": {"notes": ["The relaxed crystal is itself among the listed phases, one from Alexandria.", "No lower state came from starting with parallel spins. The first, coarse run had moments, which died in the relaxation."]}, "run_times": {"relaxation_and_ground_state": ["The learned potential PET-MAD, first guess at the structure, which DFT may not use (16 atoms): 11 s on 4 vCPUs (AMD EPYC).", "r²SCAN single point, 4 runs (16 atoms): from 7 s (24 k-points, spin-polarised) to 29 s (288 k-points) on 16 vCPUs, summing to 72 s.", "r²SCAN single point (16 atoms, 96 k-points, light settings): 37 s on 4 vCPUs (Intel Xeon Platinum 8259CL).", "r²SCAN relaxation (16 atoms, 120 k-points, spin-polarised, 4 steps): 61 s on 16 vCPUs (AMD EPYC).", "r²SCAN single point with band energies (16 atoms, 120 k-points, bands at 112 k-points): 3 s on one H100 GPU.", "r²SCAN single point with density of states (16 atoms, 54 k-points, 432-point k-mesh for the density of states): 92 s on 4 vCPUs (Intel Xeon Platinum 8488C).", "r²SCAN+SOC single point with density of states (16 atoms, 54 k-points, 432-point k-mesh for the density of states): 5 s on one H100 GPU.", "Together these used 45 vCPU-minutes and 8 s of an H100."]}}